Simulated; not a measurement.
{"formula": "NiZr2Se4", "space_group": "Cm", "property": "relaxed structure and formation energy", "method": {"name": "r²SCAN", "program": "dft", "known_error": "On compounds other than oxides and halides in our tests, it missed measured formation enthalpies by 0.06 eV per atom and volumes by 1.6% on average. Its competing phases and elements may have used any of our builds. Put on one zero, their energies agreed within 0.13 meV per atom in nine of ten, but about one magnetic run in fifty ended in another state."}, "notes": ["A learned potential took the relaxation's first steps, and DFT finished it. No distortion of lower symmetry was looked for, except any that an order of spins or orbitals brings, so the crystal may be unstable against one.", "The hull is built from a list of measured and predicted phases of these elements, in the same method. Most of those were relaxed by a learned potential and then loosely by DFT, which in a few left the potential's cell as it was.", "In our tests the cohesive energies of 22 transition metals missed by 0.4 eV per atom on average, and a compound carries its elements' errors in proportion.", "A label such as Zr1 counts that element's sites, in the structure's order."], "caution": "Some of these results are doubtful; see the notes after them.", "values": {"formation_energy_eV_per_atom": -1.325, "energy_above_hull_meV_per_atom": 27, "cohesive_energy_eV_per_atom": 5.06, "band_gap_eV": 0.0, "states_at_fermi_level_per_eV_per_atom": 0.04, "unenhanced_sommerfeld_coefficient_mJ_per_K2_per_mol_of_atoms": 0.08, "density_g_per_cm3": 6.02, "volume_Å3_per_atom": 21.95, "magnetic_order": "none", "dimensions_of_bonding": 3, "is_polar": true, "nearest_neighbours_Å": {"Ni–Se": 2.29, "Zr–Se": 2.64}, "neighbours": {"Ni": "4 Se (2 at 2.29, 1 at 2.31 and 1 at 2.46 Å) and 3 Zr (2 at 2.94 and 1 at 3.00 Å) [NiSe₄ tetrahedron, angles 101 to 118°]", "Zr1": "6 Se at 2.64 to 2.73 Å and 1 Ni at 3.00 Å [ZrSe₆ octahedron, angles 84 to 94°]", "Zr2": "6 Se at 2.71 to 2.80 Å and 2 Ni at 2.94 Å [ZrSe₆ octahedron, angles 86 to 93°]", "Se1 and Se4": "1 Ni at 2.31 to 2.46 Å and 3 Zr at 2.71 to 2.80 Å", "Se2": "3 Zr (1 at 2.64 and 2 at 2.73 Å)", "Se3": "2 Ni at 2.29 Å (114° apart) and 3 Zr (1 at 2.71 and 2 at 2.73 Å)"}, "shortest_distances_of_other_pairs_Å": {"Zr–Zr": 3.71, "Ni–Ni": 3.84}, "lowest_mixture_of_other_formulas": [{"formula": "ZrSe2", "space_group": "P-3m1", "share_of_atoms": 0.857, "formation_energy_eV_per_atom": -1.577, "structure_is_from": "the Materials Project"}, {"formula": "Ni", "share_of_atoms": 0.143}], "energy_above_that_mixture_meV_per_atom": 27}, "structure": {"cell": {"a": 13.854, "b": 3.838, "c": 6.556, "beta": 118.19}, "sites": [["Ni", "2a", 0, 0, 0], ["Zr", "2a", 0.1734, 0, 0.4969], ["Zr", "2a", 0.6612, 0, 0.0016], ["Se", "2a", 0.039, 0, 0.6934], ["Se", "2a", 0.2972, 0, 0.2912], ["Se", "2a", 0.5348, 0, 0.2148], ["Se", "2a", 0.7986, 0, 0.7973]], "relaxed_in": "r²SCAN", "before_relaxation": {"source": "a guess, made by putting other elements into another crystal's structure, and relaxing or resizing it with learned potentials", "space_group": "Cm", "cell": {"a": 13.895, "b": 3.83, "c": 6.556, "beta": 118.06}, "sites": [["Ni", "2a", 0, 0, 0], ["Zr", "2a", 0.1749, 0, 0.4974], ["Zr", "2a", 0.6621, 0, 0.0015], ["Se", "2a", 0.0407, 0, 0.694], ["Se", "2a", 0.298, 0, 0.2897], ["Se", "2a", 0.5362, 0, 0.2157], ["Se", "2a", 0.7996, 0, 0.7976]]}}, "notes_on_the_results": {"notes": ["The states at the Fermi level are averaged over about 0.1 eV. Its bands overlap so little that this average may be what gives it most of them, so they and the Sommerfeld coefficient are only rough.", "Through its 4 Se, Ni shares edges with 3 Zr, and corners with 2 Ni (Ni–Se–Ni 114°) and 6 Zr. Through its 6 Se, Zr1 shares edges with 1 Ni and 6 Zr, and corners with 5 Ni. Through its 6 Se, Zr2 shares edges with 2 Ni and 6 Zr, and a corner with 1 Ni.", "The formation energy is relative to ferromagnetic fcc Ni, ω-Zr (lower in r²SCAN than its usual form) and trigonal Se.", "Learned potentials relaxed some other structures of this formula and put them higher, and DFT didn't calculate them. The nearest is in space group C2/m, and is estimated to lie about 75 meV per atom higher.", "The relaxed crystal is itself among the listed phases, one built by analogy with a form of NiZr₂S₄.", "No lower state came from starting with parallel spins.", "It has no gap, as the valence and conduction bands overlap, by at least 0.04 eV.", "Its bands, in r²SCAN, touch or overlap only slightly, and that functional can close a real gap."]}, "run_times": {"relaxation_and_ground_state": ["The learned potential PET-OMat, first guess at the structure, which DFT may not use (7 atoms): 7 s on 4 vCPUs (Intel Xeon).", "r²SCAN single point, 4 runs (7 atoms): from 13 s (60 k-points, spin-polarised) to 30 s (243 k-points, spin-polarised, light settings) on 4 vCPUs (AMD EPYC), summing to 89 s.", "r²SCAN single point (7 atoms, 648 k-points): 16 s on 16 vCPUs (AMD EPYC).", "r²SCAN relaxation (7 atoms, 240 k-points, 6 steps): 17 s on 16 vCPUs (AMD EPYC).", "r²SCAN single point with band energies, 2 runs (7 atoms, 288 k-points): 20 s (bands at 414 k-points) and 40 s (bands at 1,352 k-points) on 16 vCPUs (AMD EPYC).", "r²SCAN single point with band energies (7 atoms, 288 k-points, bands at 12 k-points): 21 s on 4 vCPUs (AMD EPYC).", "Together these used 33 vCPU-minutes."]}}